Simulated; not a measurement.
{"formula": "Al2SiSe", "space_group": "I-42d", "property": "spin–orbit splittings at the band edges", "method": {"name": "r²SCAN with spin–orbit coupling", "program": "dft", "known_error": "In our tests on 11 semiconductors with no atom heavier than tellurium, r²SCAN's split-off energies were typically 5% under the measured ones (in Carrier and Wei, arXiv:cond-mat/0403409), while its gaps are usually too narrow, and its spin splittings have had only one test against measurement (Sakano et al., arXiv:1205.3005)."}, "notes": ["The bands, and so the gap, were made self-consistent with spin–orbit coupling, with no atom moved.", "Coordinates of k are in the reciprocal axes of the conventional cell.", "The remaining notes are on the crystal's structure and ground state.", "The gap in r²SCAN is typically 20 to 30% too narrow, by our tests."], "structure": {"cell": {"a": 5.702, "c": 11.528}, "sites": [["Al", "8d", 0.2298, 0.25, 0.125], ["Si", "4a", 0, 0, 0], ["Se", "4b", 0, 0, 0.5]], "relaxed_in": "r²SCAN", "starting_structure": "a calculated one from the Alexandria database"}, "values": {"r²SCAN_gap_without_the_coupling_eV": 1.46, "r²SCAN_gap_with_the_coupling_eV": 1.45, "valence_top_at": "near k = (0.3, 0.3, 0)", "conduction_bottom_at": "near k = (0, 0, 0.92)", "valence_spin_splitting_meV": 8, "conduction_spin_splitting_meV": 0}, "ground_state": {"method": "r²SCAN", "program": "dft", "energy_above_hull_meV_per_atom": 71, "magnetic_order": "none"}, "notes_on_the_results": {"notes": ["Without the coupling, neither edge is a threefold level that lies clear of the other bands, so no split-off energy is given.", "Spins at the valence edge: the band's two branches lie 8.2 meV apart. The edge is a valley away from the k-points at which time reversal makes them meet, so it has no linear coefficient.", "Spins at the conduction edge: the band's two branches lie within 1 meV of each other. The edge lies 0.045 Å⁻¹ from the zone-boundary point k = (0, 0, 1), where time reversal makes them meet, and 21 meV lower than the band there. That is more than the splitting, so the edge has been moved by something else, and no linear coefficient describes it."]}, "run_times": {"this_property": ["r²SCAN+SOC single point with band energies (8 atoms, 75 k-points, with a search for the band edges over many further k-points): 12 s on 16 vCPUs (AMD EPYC)."]}}